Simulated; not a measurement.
{"formula": "C4H12CuN2O4", "space_group": "P2_1/c", "property": "relaxed structure and formation energy", "method": {"name": "r²SCAN+rVV10", "program": "dft", "known_error": "On molecular and organic crystals with hydrogen in our tests, none with a Hubbard U, it put 14 formation energies 0.1 eV per atom below their measured enthalpies, and made volumes 5% too small, on average. Its competing phases and elements may have used any of our builds. Put on one zero, their energies agreed within 0.13 meV per atom in nine of ten, but about one magnetic run in fifty ended in another state."}, "notes": ["The hull is built from a list of measured and predicted phases of these elements, in the same method. Most of those were relaxed by a learned potential and then loosely by DFT, which in a few left the potential's cell as it was.", "In our tests the cohesive energies of 22 transition metals missed by 0.4 eV per atom on average, and a compound carries its elements' errors in proportion.", "The formation energy leaves out zero-point energy, which matters with so much hydrogen, and in our tests those of compounds rich in N–H bonds lay 0.06 to 0.19 eV per atom below their measured enthalpies.", "The cohesive energy is relative to free atoms, and not to free molecules.", "An organic compound can lie far above the hull and still keep, since its bonds change only over high barriers.", "The groups are judged by their atoms' distances, and leave out bonds to metals.", "A label such as H1 counts that element's sites, in the structure's order.", "The formation energy is relative to N₂ molecules, H₂ molecules, fcc Cu, graphite and O₂ molecules.", "Our list of phases has no other structure of this formula, so none was compared.", "r²SCAN binds monovalent Cu in oxides too weakly against divalent Cu and the metal, by about 0.1 eV for each Cu atom in our test against measurement. So it makes Cu₂O unstable against CuO and Cu, though the real one is stable.", "Without a U, the gap in r²SCAN+rVV10 of a compound with moments on an open d shell can be several times too narrow.", "r²SCAN+rVV10 can choose the wrong magnetic order, or give one to a crystal that really has none."], "caution": "Some of these results are doubtful; see the notes after them.", "values": {"formation_energy_eV_per_atom": -0.582, "energy_above_hull_meV_per_atom": 79, "cohesive_energy_eV_per_atom": 4.23, "band_gap_eV": 1.66, "gap_is_direct": false, "least_direct_gap_eV": 2.39, "density_g_per_cm3": 1.94, "volume_Å3_per_atom": 8.04, "magnetic_order": "ferromagnetic", "kind_of_order_is_decided_in_this_method": false, "net_moment_μB_per_formula_unit": 1.0, "covalent_groups_of_non_metals_per_formula_unit": {"NH3": 2, "C2H3O2": 2}, "dimensions_of_bonding": 0, "is_polar": false, "nearest_neighbours_Å": {"N–H": 1.02, "H–C": 1.09, "C–O": 1.25, "N–Cu": 1.96}, "neighbours": {"N": "3 H (2 at 1.02 and 1 at 1.03 Å) and 1 Cu at 1.96 Å", "H1 and H3": "1 N at 1.02 to 1.03 Å, facing 1 O at 1.93 to 1.97 Å (N–H···O 166 to 170°)", "H2": "1 N at 1.02 Å, facing 1 O at 2.10 Å (N–H···O 167°)", "H4, H5 and H6": "1 C at 1.09 Å", "Cu": "2 N at 1.96 Å and 4 O (2 at 2.02 and 2 at 2.69 Å) [CuN₂O₂ square]", "C1": "2 O at 1.25 and 1.28 Å (122° apart) and 1 C at 1.51 Å", "C2": "3 H at 1.09 Å and 1 C at 1.51 Å", "O1": "1 C at 1.25 Å and 1 Cu at 2.69 Å (C–O–Cu 77°)", "O2": "1 C at 1.28 Å and 1 Cu at 2.02 Å (C–O–Cu 107°)"}, "shortest_distances_of_other_pairs_Å": {"Cu–C": 2.69}, "lowest_mixture_of_other_formulas": [{"formula": "(NH4)2CO3·H2O", "space_group": "Pnma", "share_of_atoms": 0.37, "formation_energy_eV_per_atom": -0.855, "structure_is_from": "OQMD"}, {"formula": "NH3·H2O", "space_group": "Pbca", "share_of_atoms": 0.304, "formation_energy_eV_per_atom": -0.675}, {"formula": "C", "share_of_atoms": 0.152}, {"formula": "H2O", "space_group": "R-3", "share_of_atoms": 0.13, "formation_energy_eV_per_atom": -1.067, "structure_is_from": "the Materials Project"}, {"formula": "Cu", "share_of_atoms": 0.043}], "energy_above_that_mixture_meV_per_atom": 79}, "measured": ["The calculation began from the structure of COD 8102567 (Euler et al., Zeitschrift für Kristallographie - New Crystal Structures, 2009, doi:10.1524/ncrs.2009.0320).", "Measured: volume 8.71 Å³/atom (295 K, diffraction)."], "structure": {"cell": {"a": 5.342, "b": 10.172, "c": 7.052, "beta": 105.26}, "sites": [["N", "4e", 0.1027, 0.0137, 0.7536], ["H", "4e", 0.0093, 0.088, 0.6644], ["H", "4e", 0.0695, 0.5724, 0.1763], ["H", "4e", 0.298, 0.0324, 0.7861], ["H", "4e", 0.2901, 0.2426, 0.3718], ["H", "4e", 0.4323, 0.1711, 0.1987], ["H", "4e", 0.4989, 0.6049, 0.0612], ["Cu", "2a", 0, 0, 0], ["C", "4e", 0.3014, 0.7148, 0.5847], ["C", "4e", 0.466, 0.1958, 0.3542], ["O", "4e", 0.082, 0.7392, 1.0044], ["O", "4e", 0.3392, 0.5919, 0.6199]], "relaxed_in": "r²SCAN+rVV10", "before_relaxation": {"source": "a measured one from the Crystallography Open Database", "space_group": "P2_1/c", "cell": {"a": 5.452, "b": 10.22, "c": 7.518, "beta": 107.07}, "sites": [["N", "4e", 0.0946, 0.0168, 0.7666], ["H", "4e", 0.026, 0.073, 0.702], ["H", "4e", 0.081, 0.554, 0.203], ["H", "4e", 0.246, 0.034, 0.793], ["H", "4e", 0.339, 0.232, 0.423], ["H", "4e", 0.4, 0.209, 0.248], ["H", "4e", 0.483, 0.617, 0.103], ["Cu", "2a", 0, 0, 0], ["C", "4e", 0.2929, 0.7152, 0.5724], ["C", "4e", 0.4795, 0.1954, 0.3755], ["O", "4e", 0.0756, 0.7411, 0.9947], ["O", "4e", 0.3328, 0.5939, 0.6105]]}}, "notes_on_the_results": {"notes": ["DFT reaches this structure both by itself and after a learned potential has taken the relaxation's first steps. No distortion of lower symmetry was looked for, except any that an order of spins or orbitals brings, so the crystal may be unstable against one.", "Another state ties with parallel spins, which are shown by convention.", "The lowest orders that were compared lie within 1 meV per magnetic atom of each other, so in this method the crystal would order only below about 10 K, if at all, unless other pairs of spins couple more strongly.", "Its volume ends 8% smaller and its cell's c ends 6% shorter than in the measured structure from which it began. The calculation leaves out thermal and zero-point expansion.", "The strongest bonds, judged by their lengths, form separate CuC₄O₄N₂H₁₂ groups, and the shortest contact between those is H–O at 1.93 Å. Between atoms other than H it is N–O at 2.93 Å.", "The magnetic order is undecided, since the lowest states are too close to rank with confidence.", "The gap depends on the order: in r²SCAN+rVV10 and on the same k-points, another state, with opposed spins and no net moment, has a gap that is 0.16 eV wider.", "The band gap runs from the top of the valence bands at the zone-boundary point k = (0, 0.5, 0.5) in the majority spin to the bottom of the conduction bands at the zone-boundary point k = (0.5, 0.5, 0) in the other. The least direct gap within one spin lies at the zone-boundary point k = (0.5, 0, 0). Here k is in the reciprocal axes of the conventional cell."]}, "run_times": {"relaxation_and_ground_state": ["The learned potential PET-MAD, first guess at the structure, which DFT may not use (46 atoms): 17 s on 4 vCPUs (Intel Xeon).", "r²SCAN+rVV10 single point, 14 runs: from 6 s (46 atoms, 20 k-points, spin-polarised, light settings) to 15 s (92 atoms, 12 k-points, spin-polarised, light settings) on 16 vCPUs (AMD EPYC), summing to 2.4 min.", "r²SCAN+rVV10 relaxation, 8 runs (spin-polarised): from 11 s (46 atoms, 20 k-points, 2 steps) to 73 s (92 atoms, 60 k-points, 2 steps) on 16 vCPUs (AMD EPYC), summing to 4.1 min.", "r²SCAN+rVV10 single point with band energies, 2 runs (46 atoms, 120 k-points, spin-polarised): 26 s (bands at 34 k-points) and 37 s (bands at 78 k-points) on 16 vCPUs (AMD EPYC).", "Together these used 2.0 vCPU-hours."]}}